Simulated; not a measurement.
{"formula": "SrCoN3", "space_group": "C2/m", "property": "band gap", "method": {"name": "HSE06, without phonons or spin–orbit coupling", "program": "dft", "known_error": "In our tests on 44 magnetic insulators of 3d metals, HSE06 missed the measured gap, mostly an edge of absorption, by 0.7 eV on average, and was usually too wide."}, "notes": ["Whether the gap is direct is judged in the zone of the magnetic cell, which is twice as large as the crystal's primitive cell and folds its bands.", "HSE06 can open a false gap in a magnetic chalcogenide, pnictide or intermetallic compound of V, Cr, Fe, Co or Ni that is really a metal, or make a real gap far too wide: in one of our tests three times the measured one.", "The remaining notes are on the crystal's structure and ground state.", "r²SCAN can choose the wrong magnetic order, or give one to a crystal that really has none."], "values": {"band_gap_eV": 1.9, "gap_type": "indirect", "least_direct_gap_eV": 2.0}, "structure": {"cell": {"a": 11.33, "b": 4.002, "c": 7.525, "beta": 103.29}, "sites": [["Sr", "4i", 0.1776, 0, 0.2886], ["Co", "4i", 0.4613, 0, 0.3533], ["N", "4i", 0.3534, 0, 0.971], ["N", "4i", 0.3786, 0, 0.5331], ["N", "4i", 0.3968, 0, 0.127]], "relaxed_in": "r²SCAN", "starting_structure": "a calculated one from the Alexandria database"}, "ground_state": {"method": "r²SCAN", "program": "dft", "energy_above_hull_meV_per_atom": 0, "band_gap_eV": 0.52, "magnetic_order": "antiferromagnetic"}, "run_times": {"this_property": ["HSE06 single point with band energies (20 atoms, 24 k-points, bands at 5 k-points, spin-polarised): 62 s on 16 vCPUs (AMD EPYC)."]}}